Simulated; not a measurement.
{"formula": "C4H6N4O8", "space_group": "P-1", "property": "Bader charges", "method": {"name": "r²SCAN+rVV10, with Bader's analysis of the density", "program": "our DFT code", "known_error": "In our tests on over 100 crystals, our DFT code's and VASP's mean charges of an element differed by 0.01 e in the median, and by about 0.3 e at most, in perchlorates, where our DFT code's match a calculation with all the electrons."}, "notes": ["Sites are numbered by element in the order of the structure's list, and are given only where an element's atoms differ by 0.05 e or more.", "A Bader charge is not an oxidation state: in a salt it's usually smaller, and in an alloy it also counts how the atoms share the space.", "Our own script averages the atoms' charges, and gives any maximum of the density on a bond between two like atoms of a non-metal or metalloid to those atoms.", "The remaining notes are on the crystal's structure and ground state.", "In a crystal of molecules, the gap in r²SCAN+rVV10 was typically 35 to 45% narrower than by G₀W₀ in our tests."], "structure": {"cell": {"a": 5.889, "b": 7.085, "c": 11.239, "alpha": 77.47, "beta": 77.4, "gamma": 70.22}, "sites": [["C", "2i", 0.0291, 0.0929, 0.1613], ["C", "2i", 0.0774, 0.6604, 0.6247], ["C", "2i", 0.2226, 0.8075, 0.7742], ["C", "2i", 0.2406, 0.6201, 0.7195], ["H", "2i", 0.027, 0.9626, 0.126], ["H", "2i", 0.0869, 0.1991, 0.0848], ["H", "2i", 0.1104, 0.261, 0.3399], ["H", "2i", 0.0863, 0.516, 0.6021], ["H", "2i", 0.1405, 0.7525, 0.542], ["H", "2i", 0.1572, 0.0409, 0.2268], ["O", "2i", 0.1158, 0.3282, 0.8023], ["O", "2i", 0.1479, 0.0588, 0.599], ["O", "2i", 0.2276, 0.4598, 0.9277], ["O", "2i", 0.3642, 0.8537, 0.9432], ["O", "2i", 0.3868, 0.3655, 0.1701], ["O", "2i", 0.3933, 0.6565, 0.3082], ["O", "2i", 0.4205, 0.37, 0.4308], ["O", "2i", 0.4873, 1.003, 0.6647], ["N", "2i", 0.188, 0.4537, 0.8272], ["N", "2i", 0.2964, 0.9715, 0.6674], ["N", "2i", 0.4172, 0.7586, 0.8588], ["N", "2i", 0.5046, 0.5193, 0.6563]], "relaxed_in": "r²SCAN+rVV10", "starting_structure": "a measured one from the Crystallography Open Database"}, "values": {"mean_charges_e": {"C": 0.19, "H": 0.1, "O": -0.44, "N": 0.53}, "charges_of_unlike_sites_e": {"C1": -0.02, "C2": -0.01, "C3": 0.4, "C4": 0.41}, "mean_basin_volumes_Å3": {"C": 7.5, "H": 5.4, "O": 15.4, "N": 6.0}}, "ground_state": {"method": "r²SCAN+rVV10", "program": "our DFT code", "energy_above_hull_meV_per_atom": 759, "magnetic_order": "none"}, "notes_on_the_results": {"notes": ["The remaining notes are on the crystal's structure and ground state.", "Its volume ends 8% smaller than in the measured structure from which it began. The calculation leaves out thermal and zero-point expansion."]}, "run_times": {"this_property": ["Our DFT code, r²SCAN+rVV10 single point with Bader charges (44 atoms, 112 k-points): 54 s on 16 vCPUs (Intel Xeon)."]}}